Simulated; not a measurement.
{"formula": "CsCeHgBr6", "space_group": "P312", "property": "magnetic ground state among collinear orders", "method": {"name": "r²SCAN+rVV10", "program": "dft", "known_error": "On compounds of Ce, Yb and the actinides in our tests, it told rightly whether a magnet has a net moment or is an antiferromagnet in 29 of 41, and gave moments to 30 of 43 that have no magnetic order. Its competing phases and elements may have used any of our builds. Put on one zero, their energies agreed within 0.13 meV per atom in nine of ten, but about one magnetic run in fifty ended in another state."}, "notes": ["The moments are spins alone, and a site's is that within a sphere whose radius is about 0.4 of its atom's shortest bond.", "The values with spin–orbit coupling rest on a further run, with no atom moved and the spins started along c. All the others leave it out. A small change in Ce's spin doesn't show that the coupling matters little.", "r²SCAN leaves the 4f electron of trivalent Ce at the Fermi level, which can make an insulator a metal. A partly filled 4f shell has several states in r²SCAN, and a calculation can end in one that is up to 0.1 eV per atom above the lowest.", "Beside the open 4f shell of trivalent Ce, Eu or Yb, the gap in r²SCAN+rVV10 usually opens at the 4f levels, and was 4 to 8 times too narrow in our tests on five oxides.", "The moment on Ce is the spin alone, without the orbital moment, which opposes the spin and is usually larger."], "caution": "Some of these results are doubtful; see the notes after them.", "values": {"magnetic_order": "ferromagnetic", "kind_of_order_is_decided_in_this_method": false, "net_moment_μB_per_formula_unit": 1.0, "magnetisation_T": 0.032, "site_moments_μB": {"Ce": 1.01}, "with_spin_orbit": {"sizes_of_spin_moments_μB": {"Ce": 1.0}, "net_spin_moment_μB_per_formula_unit": 0.99}, "without_it_on_the_same_k_points": {"sizes_of_spin_moments_μB": {"Ce": 1.01}, "net_spin_moment_μB_per_formula_unit": 1.0}}, "structure": {"cell": {"a": 7.383, "c": 7.826}, "sites": [["Cs", "1a", 0, 0, 0], ["Ce", "1d", "1/3", "2/3", 0.5], ["Hg", "1f", "2/3", "1/3", 0.5], ["Br", "6l", 0.3809, 0.0097, 0.7163]], "relaxed_in": "r²SCAN+rVV10", "starting_structure": "a calculated one from the Alexandria database"}, "ground_state": {"method": "r²SCAN+rVV10", "program": "dft", "energy_above_hull_meV_per_atom": 78}, "notes_on_the_results": {"notes": ["The magnetic order is undecided, since the lowest states are too close to rank with confidence. One of them has opposed spins and no net moment, and the values are for another. The spins lie 7.4 Å or more apart and hardly couple, so they would be paramagnetic at all but the lowest temperatures.", "This is the lowest state found from eight collinear starts. With the full k-points, and relaxed only where that promised a gain, the best other state, in which the share of Ce–Ce pairs that are opposed is 1/3 at 7.38 Å and none at 7.83 Å, lies within 0.1 meV per Ce of it."]}}